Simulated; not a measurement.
{"property": "core-level binding energies and their shifts (XPS)", "surface": "dried amorphous SiO₂, with strained, exposed Si and 1.4 free OH per nm²", "species": "HfBr4 (hafnium tetrabromide), after a reaction on the surface. It is split into Br3Hf (bonded to the surface's O and Si) and Br (bonded to the surface's Si). Within the adsorbate 1 Br–Hf bond opened. Within the slab 2 Si–O bonds opened.", "series": ["Core levels of the products of the adsorption of compounds of Hf on dried amorphous SiO₂, with strained, exposed Si and 1.4 free OH per nm², changing the ligands", "Core levels of the products of the adsorption of HfBr4 on amorphous SiO₂, changing how the surface is ended"], "slab": "The slab was cut from a glass that the learned potential PET-MAD-S 1.6 quenched from the melt, and that r²SCAN+rVV10 relaxed to zero stress. Its lower part is held, and the cut bonds there are capped with H or OH. That potential chose which silanols to condense, and annealed the top, and r²SCAN+rVV10 then chose among several forms. Here its cell has 58 O, 29 Si, 8 H, Hf and 4 Br in all, on 1.45 nm², which makes 0.69 of the added species per nm². This is one patch of 1.5 nm² of one glass, whose sites differ from each other and from other patches'. It has strained small rings, and hollows about 5 Å deep. Its two silanols are a vicinal pair, with no hydrogen bond. One top Si is strongly flattened, and may be unusually reactive. The clean face is metastable, as a rearranged form of a slab of 95 atoms lies about 2.4 eV lower in r²SCAN+rVV10.", "definition": "A binding energy is the energy that takes one electron out of that atom's core shell, with the other electrons relaxed and the nuclei held, as in the main line of an X-ray photoelectron spectrum (XPS). It counts from the clean face's vacuum level, with the substrate's own lines held where they are on the clean face, as spectra are aligned in practice. A measured spectrum counts from the sample's Fermi level, and so lies several eV lower, so it's the distances between the lines here, the substrate's included, that compare with one. A shift is this line less the other, so that a positive one is a higher binding energy. Its initial-state part is the change in the depth of the shell's Kohn–Sham level without a hole, and its final-state part is the rest, which is negative where the hole is better screened. Satellites, multiplets and vibrations are left out.", "method": "Plane-wave PAW DFT in VASP 6.6.1, in r²SCAN, HSE06 and PBEsol, all on that one structure, with a cutoff of 450 eV, real-space projectors, Gaussian smearing of 0.05 eV, the Γ point, and the Coulomb kernel cut off across the vacuum. The PAW files are O, Si_GW, H, Hf_sv_GW and Br_GW. Each energy is the difference of two self-consistent total energies, with and without the hole (ΔSCF). The hole is spherical and has no spin, and the rest of the core is frozen. The runs have no spin. The electron leaves the slab. Our own classical correction turns the thin slab, with a hole in every cell, into a thick solid with one hole. It treats the hole as a charge in a layered dielectric (after Komsa and Pasquarello, Phys. Rev. Lett. 110, 095505, 2013), whose permittivity is the slab's own answer to a field in r²SCAN. With a hole the bands' fillings are held, with few or no empty bands, so VASP's warnings of too few bands and of their order are expected. The energy is minimised until a step gains under 3 meV, or for at most 16 steps (twice, if those still gain over 30), in PBEsol from the ground state's orbitals, and then in each other functional from the last one's. That aims at the state which grows out of the ground state, though where the hole pulls an empty level down, electrons can drift into it. Charges are Bader's, from critic2, and count the hole's own. They're only a rough guide to a shift, since a hole makes its atom's basin swell, and the border between two atoms of one element moves easily. So a species' gain of Bader electrons overstates what the hole draws from the slab, most of all where its atom is bonded to the surface. A bond here is a distance within about 0.4 Å of the sum of two covalent radii.", "scale": "The calculation gives only differences, so each functional is made to match one measured line of each element, which no shift depends on: Hf 4f7/2 at 14.2 eV from the Fermi level in hafnium (as given by the X-Ray Data Booklet), with HSE06 made to match r²SCAN on HfCl4 gas instead; Br 3d5/2 at 77.36 eV in HBr gas (as given by Beach, 1985); Si 2p3/2 at 107.1 eV in SiH4 gas (our estimate from the 107.3 eV that Ozaki et al., 2016 give for Si 2p, which we take for the doublet's centre); O 1s at 539.9 eV in H2O gas (as given by Ozaki et al., 2016). ", "known_errors": "Our lab check was on OH, water and small molecules on oxides, half of them on TiO₂. r²SCAN missed 14 measured shifts between two lines of one element in one sample by 0.30 eV on average, or 11% of their mean size (HSE06 by 0.31 eV and PBEsol by 0.29 eV), and by 1.1 at most, and had the right sign in 14 of the 14 of 0.2 eV or more. It missed 4 distances between lines of unlike elements by 0.34 eV on average, or 0.16% (HSE06 by 0.26 eV and PBEsol by 0.53 eV), and by 0.5 at most. That met our own marks. It had no case like this one, with such a species on this sort of substrate, so these values' errors may be larger. A transition metal's own line in a compound is less sure: r²SCAN missed 6 measured shifts of Ti, Cr, Fe and Co between gases by 0.45 eV on average, or 18% (HSE06 by 0.30 eV). The scale of Hf is set in a metallic crystal, and carries over to other materials less well. On such scales r²SCAN's binding energies of gases were off from measurements by -0.1 to +0.1 eV for Sn, -1.2 to -0.3 eV for Ti, -1.1 to -0.3 eV for Cr, +0.3 to +0.4 eV for Fe and +0.2 to +0.9 eV for Co (at most 0.3%), and no other element was tested. A distance between such a line and another element's has that error too, and shifts between like compounds should be surer. On the molecules by which we chose the PAW files, r²SCAN's shifts differed on average from those of all-electron PySCF, whose whole core relaxes, by 0.04 eV for Hf (2%; 3 molecules; 0.25 eV in the final-state part alone), 0.08 eV for Br (3%; 4 molecules; 0.01 eV in the final-state part alone), 0.18 eV for Si (7%; 6 molecules; 0.11 eV in the final-state part alone) and 0.03 eV for O (2%; 8 molecules; 0.05 eV in the final-state part alone). In tests on a few insulators and semiconductors, a line moved by 0.03 eV on average and 0.16 at most with the holes twice as far apart, at the same coverage (21 holes, in PBEsol); by 0.03 eV on average and 0.10 at most with a thicker slab (9 holes, in PBEsol); by 0.01 eV on average and 0.08 at most with a finer k-mesh (15 holes, in PBEsol); by 0.03 eV on average and 0.13 at most with a cutoff of 600 eV and exact projectors (9 holes, in r²SCAN). Between our thin slabs of one compound, the distance of the substrate's own lines from each other varies by up to about 0.4 eV (0.7 in SrTiO₃). No shift of a surface species from a free molecule was checked against measurements, and such a one also has the error of the face's vacuum level. The lines are for this coverage, and include the field of the species in the other cells. In three PBEsol tests outside metals, a quarter of the coverage moved a line by 0.14 to 0.37 eV, or 14 to 27% of the species' change to the vacuum level. A line also depends on its structure: bonds 0.02 Å shorter moved one molecule's Hf 4f by 0.22 eV.", "substrate": {"about": "Its own lines are of a hole on one atom near the clean slab's middle, which is only 5 Å under its outermost atoms, moved by their initial-state shifts to the mean of that element's atoms there.", "binding_energy_eV": {"Si 2p3/2": {"r²SCAN": 108.81, "HSE06": 108.85, "PBEsol": 108.57}, "O 1s": {"r²SCAN": 538.17, "HSE06": 538.16, "PBEsol": 538.18}}, "standard_deviation_of_those_atoms'_levels_in_r²SCAN_eV": {"Si": 0.18, "O": 0.16}, "electronic_permittivity_in_the_slab's_middle_in_r²SCAN": 2.3, "change_of_the_vacuum_level_from_the_clean_face's_in_r²SCAN_eV": 0.3}, "lines": [{"line": "Hf 4f7/2", "atom": "Hf1", "which_is": "Hf in Br3Hf, bonded to 3 Br, and to 2 O of the surface", "atoms_like_it_with_itself": 1, "bond_lengths_ang": {"Br": [2.47, 2.56, 3.07], "surface O": [1.9, 1.97]}, "height_over_the_clean_face's_outermost_heavy_atom_ang": 0.1, "binding_energy_eV": {"r²SCAN": 22.79, "HSE06": 22.82, "PBEsol": 22.39}, "shifts": [{"from": "free HfBr4's Hf bonded to 4 Br", "eV": {"r²SCAN": -1.09, "HSE06": -1.06, "PBEsol": -1.11}, "initial-state_part_in_r²SCAN_eV": -0.65, "final-state_part_in_r²SCAN_eV": -0.44}], "in_r²SCAN": {"bader_charge_without_and_with_the_hole_e": [2.44, 2.46], "species'_gain_of_bader_electrons_with_the_hole": 0.4, "correction_for_the_hole's_images_already_included_eV": 2.34}}, {"line": "Br 3d5/2", "atom": "Br2", "which_is": "Br, bonded to Si of the surface", "atoms_like_it_with_itself": 1, "bond_lengths_ang": {"surface Si": [2.2]}, "hydrogen_bonds": ["accepted from O, 2.62 Å from the H"], "height_over_the_clean_face's_outermost_heavy_atom_ang": 0.0, "binding_energy_eV": {"r²SCAN": 75.88, "HSE06": 75.91, "PBEsol": 75.88}, "shifts": [{"from": "free HfBr4's Br bonded to Hf", "eV": {"r²SCAN": -0.29, "HSE06": -0.29, "PBEsol": -0.3}, "initial-state_part_in_r²SCAN_eV": -0.02, "final-state_part_in_r²SCAN_eV": -0.27}], "in_r²SCAN": {"bader_charge_without_and_with_the_hole_e": [-0.69, 0.09], "species'_gain_of_bader_electrons_with_the_hole": 0.16, "correction_for_the_hole's_images_already_included_eV": 2.29}}, {"line": "Br 3d5/2", "atom": "Br3", "which_is": "Br in Br3Hf, bonded to Hf, and to Si of the surface", "atoms_like_it_with_itself": 1, "bond_lengths_ang": {"Hf": [3.07], "surface Si": [2.25]}, "height_over_the_clean_face's_outermost_heavy_atom_ang": 0.6, "binding_energy_eV": {"r²SCAN": 75.87, "HSE06": 75.92, "PBEsol": 75.85}, "shifts": [{"from": "free HfBr4's Br bonded to Hf", "eV": {"r²SCAN": -0.3, "HSE06": -0.28, "PBEsol": -0.33}, "initial-state_part_in_r²SCAN_eV": 0.22, "final-state_part_in_r²SCAN_eV": -0.52}], "in_r²SCAN": {"bader_charge_without_and_with_the_hole_e": [-0.67, 0.06], "species'_gain_of_bader_electrons_with_the_hole": 0.22, "correction_for_the_hole's_images_already_included_eV": 2.31}}, {"line": "Br 3d5/2", "atom": "Br4", "which_is": "Br in Br3Hf, bonded to Hf", "atoms_like_it_with_itself": 2, "bond_lengths_ang": {"Hf": [2.56]}, "height_over_the_clean_face's_outermost_heavy_atom_ang": -0.5, "binding_energy_eV": {"r²SCAN": 74.49, "HSE06": 74.53, "PBEsol": 74.5}, "shifts": [{"from": "free HfBr4's Br bonded to Hf", "eV": {"r²SCAN": -1.69, "HSE06": -1.68, "PBEsol": -1.68}, "initial-state_part_in_r²SCAN_eV": -0.96, "final-state_part_in_r²SCAN_eV": -0.73}], "in_r²SCAN": {"bader_charge_without_and_with_the_hole_e": [-0.63, 0.08], "species'_gain_of_bader_electrons_with_the_hole": 0.18, "range_of_the_like_atoms'_initial-state_shifts_from_this_one_eV": [0.0, 0.3], "correction_for_the_hole's_images_already_included_eV": 2.28}}, {"line": "Si 2p3/2", "atom": "Si5", "which_is": "surface Si bonded to 3 O, and to Br of the species", "atoms_like_it_with_itself": 1, "bond_lengths_ang": {"O": [1.6, 1.62, 1.63], "species Br": [2.2]}, "height_over_the_clean_face's_outermost_heavy_atom_ang": -1.1, "binding_energy_eV": {"r²SCAN": 108.45, "HSE06": 108.51, "PBEsol": 108.24}, "shifts": [{"from": "the substrate's own line", "eV": {"r²SCAN": -0.36, "HSE06": -0.34, "PBEsol": -0.33}, "initial-state_part_in_r²SCAN_eV": -0.02, "final-state_part_in_r²SCAN_eV": -0.34}], "in_r²SCAN": {"bader_charge_without_and_with_the_hole_e": [3.11, 2.98], "correction_for_the_hole's_images_already_included_eV": 2.24}}, {"line": "Si 2p3/2", "atom": "Si6", "which_is": "surface Si bonded to 3 O, and to Br of the species", "atoms_like_it_with_itself": 1, "bond_lengths_ang": {"O": [1.63, 1.65, 1.65], "species Br": [2.25]}, "height_over_the_clean_face's_outermost_heavy_atom_ang": -1.5, "binding_energy_eV": {"r²SCAN": 109.47, "HSE06": 109.55, "PBEsol": 109.19}, "shifts": [{"from": "the substrate's own line", "eV": {"r²SCAN": 0.65, "HSE06": 0.7, "PBEsol": 0.61}, "initial-state_part_in_r²SCAN_eV": 1.05, "final-state_part_in_r²SCAN_eV": -0.4}], "in_r²SCAN": {"bader_charge_without_and_with_the_hole_e": [3.13, 2.96], "correction_for_the_hole's_images_already_included_eV": 2.21}}, {"line": "O 1s", "atom": "O7", "which_is": "surface O bonded to Si, and to Hf of the species", "atoms_like_it_with_itself": 2, "bond_lengths_ang": {"Si": [1.61], "species Hf": [1.9]}, "height_over_the_clean_face's_outermost_heavy_atom_ang": -0.9, "binding_energy_eV": {"r²SCAN": 536.86, "HSE06": 536.84, "PBEsol": 536.91}, "shifts": [{"from": "the substrate's own line", "eV": {"r²SCAN": -1.31, "HSE06": -1.32, "PBEsol": -1.27}, "initial-state_part_in_r²SCAN_eV": -0.6, "final-state_part_in_r²SCAN_eV": -0.71}], "in_r²SCAN": {"bader_charge_without_and_with_the_hole_e": [-1.42, -0.82], "correction_for_the_hole's_images_already_included_eV": 2.27}}], "agreement_of_the_functionals": {"shifts_whose_sign_they_agree_on": 7, "shifts_whose_sign_they_disagree_on": 0, "their_mean_span": "0.04 eV, or 5% of the shifts' mean size"}, "clean_face's_top_atoms'_binding_energies_in_r²SCAN_eV": ["O bonded to H and Si, 0.3 Å deep: 538.64", "Si bonded to 4 O, 1.1 Å deep: 109.34", "O bonded to 2 Si, 1.6 Å deep: 537.91"], "structure": {"about": "In Å, with z along the outward normal. The atoms with lines are numbered, and the rest of the species and the slab's nearest atoms follow.", "cell_ang": [[12.048, 0.0, 0.0], [-0.184, 12.041, 0.0], [0.0, 0.0, 23.0]], "atoms": ["Hf1 0.00 0.00 0.00", "Br2 -4.41 0.63 -0.05", "Br3 0.38 -3.00 0.51", "Br4 2.46 -0.40 -0.61", "Si5 -3.09 -0.67 -1.23", "Si6 -0.19 -3.35 -1.64", "O7 -0.62 1.51 -0.98", "Br -0.29 0.44 2.41", "O -1.68 -0.90 -0.52", "Si -1.19 2.97 -1.36", "O -3.82 -2.10 -1.40", "O -2.97 0.00 -2.71", "O 0.84 -4.52 -2.11", "O 0.21 -1.99 -2.47", "O -1.78 -3.77 -1.49", "O -1.63 2.86 -2.92", "O 0.03 4.02 -1.14", "H -3.18 2.92 -0.35", "O -2.40 3.48 -0.42", "O 1.59 2.49 0.29", "O -1.15 -4.59 -3.99", "H 2.44 2.24 0.66", "Si -2.28 -0.60 -4.04", "Si -3.41 -3.62 -1.75", "Si 1.57 3.57 -0.93", "Si 2.02 -4.83 -3.21", "O -2.10 -2.19 -3.90", "Si 0.51 -1.15 -3.87", "O 2.06 2.95 -2.38", "O 1.92 -0.36 -3.96", "O 3.92 1.31 -3.28", "O -0.73 -0.09 -4.10"]}, "run_times": ["the ground state of a slab in VASP, in PBEsol and then r²SCAN and then HSE06, with its answer to a field (100 atoms): 1,310 s on 16 vCPUs (AMD EPYC).", "a core hole of a slab in VASP, in PBEsol and then r²SCAN and then HSE06, 7 runs (100 atoms): 536 to 848 s each on 16 vCPUs (AMD EPYC, Intel Xeon)."]}